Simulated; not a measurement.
{"formula": "Ba2CdTe3", "space_group": "Pnma", "property": "orbital make-up of the electronic states", "method": {"name": "r²SCAN+rVV10, with Löwdin's projections of the states", "program": "our DFT code", "known_error": "In our tests on 61 crystals, our DFT code and VASP agreed within 0.05 eV on a centre and 1 point on a share nine times in ten, but another choice of orbitals often changes a share by 10 to 60% of itself, and typically moves a centre by 0.1 eV, or by 0.3 for an early metal's d and 0.7 for a metal's p."}, "notes": ["Our DFT code projects the states on free atoms' orbitals, made orthogonal by Löwdin's method, and our own script averages over energy, so counts and shares are approximate.", "A shell's centre is the mean energy of the middle 80% of its filled states, over all its element's atoms, and its marks are the means around their 10% and 90% points. Its count includes its share of the bonds, so a formally empty shell has one too.", "In our tests against measurement (in arXiv:1505.05245 and arXiv:2007.11150), r²SCAN put the d states of Zn and Cd 1.6 to 3.2 eV too high.", "Energies are from the valence-band top, and states are counted down to −17 eV. A shell may have gaps between its marks, so its centre is a mean and needn't be a level. Weight in a distant band can pull a mark far out, and the centre too.", "The shares of the highest filled and the lowest empty state are means over any states that are degenerate with them. Those within 0.3 eV can differ, since a flatter band nearby can outweigh that state.", "The rest of the states lies in shells that aren't named, such as most elements' outer s, or in no orbital, as between the atoms. Most metals' empty p shells aren't projected on, so their neighbours' counts and shares take in part of that weight.", "The empty d shell of Ba is projected on for the shares, and not for the counts.", "The d shell of Ba is wide enough to take in part of the neighbours' states, so its weight in the filled states can be too high.", "These states are calculated without spin–orbit coupling, which would split Ba 5p and Te 5p.", "The remaining notes are on the crystal's structure and ground state.", "The gap in r²SCAN+rVV10 is typically 20 to 30% too narrow, by our tests.", "With spin–orbit coupling a gap in r²SCAN+rVV10 is usually too narrow, so it needn't be nearer the real one than the gap without."], "caution": "The crystal's structure or ground state is in some doubt; see the notes after the results.", "values": {"filled_shells": {"Ba 5p": {"electrons_per_atom": 6.0, "centre_eV": -13.0, "lower_mark_eV": -13.2, "upper_mark_eV": -12.6}, "Cd 4d": {"electrons_per_atom": 10.0, "centre_eV": -8.37, "lower_mark_eV": -8.9, "upper_mark_eV": -8.2}, "Te 5s": {"electrons_per_atom": 1.9, "centre_eV": -10.09, "lower_mark_eV": -10.9, "upper_mark_eV": -8.3}, "Te 5p": {"electrons_per_atom": 5.3, "centre_eV": -1.48, "lower_mark_eV": -3.2, "upper_mark_eV": -0.5}}, "shares_within_0.3_eV_of_the_valence_band_top_percent": {"Te 5p": 91, "Ba 5d": 5, "Cd 4d": 1, "the rest": 3}, "shares_within_0.3_eV_of_the_conduction_band_bottom_percent": {"Ba 5d": 55, "Te 5p": 9, "Te 5s": 3, "the rest": 32}, "shares_of_the_highest_filled_state_percent": {"Te 5p": 93, "Ba 5d": 4, "Cd 4d": 1, "the rest": 2}, "shares_of_the_lowest_empty_state_percent": {"Ba 5d": 71, "Te 5p": 6, "Te 5s": 1, "the rest": 22}}, "structure": {"cell": {"a": 9.846, "b": 4.761, "c": 19.136}, "sites": [["Ba", "4c", 0.0734, 0.25, 0.2133], ["Ba", "4c", 0.2463, 0.25, 0.9616], ["Cd", "4c", 0.1301, 0.25, 0.6357], ["Te", "4c", 0.0115, 0.25, 0.403], ["Te", "4c", 0.1936, 0.25, 0.7794], ["Te", "4c", 0.3872, 0.25, 0.5714]], "relaxed_in": "r²SCAN+rVV10", "starting_structure": "a measured one from the Crystallography Open Database"}, "ground_state": {"method": "r²SCAN+rVV10", "program": "our DFT code", "energy_above_hull_meV_per_atom": 0, "magnetic_order": "none"}, "notes_on_the_results": {"notes": ["The highest energy at which Ba 5p holds most of the states is −12.78 eV, and the next band begins 1.95 eV above that.", "The remaining notes are on the crystal's structure and ground state.", "The ground state's band edges weren't searched for again with spin–orbit coupling, so its gap with that may be too wide."]}, "run_times": {"this_property": ["Our DFT code, r²SCAN+rVV10 single point with density of states, 2 runs (24 atoms, 54 k-points, 216-point k-mesh for the density of states): 98 s to 2.7 min each on 16 vCPUs (AMD EPYC).", "Of these, the runs added for the analysis of the shells (methods run: r²SCAN+rVV10) used 26 vCPU-minutes.", "Of these, the runs added for the analysis of the band edges (methods run: r²SCAN+rVV10) used 44 vCPU-minutes.", "A calculation may also rest on runs that weren't added for it."]}}